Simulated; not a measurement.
{"formula": "AgAu6", "space_group": "R-3", "property": "Bader charges", "method": {"name": "r²SCAN, with Bader's analysis of the density", "program": "our DFT code", "known_error": "In our tests on over 100 crystals, our DFT code's and VASP's mean charges of an element differed by 0.01 e in the median, and by about 0.3 e at most, in perchlorates, where our DFT code's match a calculation with all the electrons."}, "notes": ["A Bader charge is not an oxidation state: in a salt it's usually smaller, and in an alloy it also counts how the atoms share the space.", "Our own script averages the atoms' charges, and gives any maximum of the density on a bond between two like atoms of a non-metal or metalloid to those atoms.", "Electrons between the atoms, as in an electride, count as an atom's unless the density has a maximum there.", "The values leave out spin–orbit coupling."], "values": {"mean_charges_e": {"Ag": 0.27, "Au": -0.04}, "mean_basin_volumes_Å3": {"Ag": 15.7, "Au": 17.9}}, "structure": {"cell": {"a": 12.29, "c": 2.825}, "sites": [["Ag", "3a", 0, 0, 0], ["Au", "18f", 0.0501, 0.8112, 0.6466]], "relaxed_in": "r²SCAN", "starting_structure": "a calculated one from the Alexandria database"}, "ground_state": {"method": "r²SCAN", "program": "our DFT code", "energy_above_hull_meV_per_atom": 30, "magnetic_order": "none"}, "run_times": {"this_property": ["Our DFT code, r²SCAN single point with Bader charges (7 atoms, 864 k-points): 26 s on 4 vCPUs (AMD EPYC)."]}}